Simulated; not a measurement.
{"formula": "MgTi2O4", "space_group": "I4_1/a", "property": "a calculation that gave no result", "of": {"calculation": "a slab", "settings": {"faces": 3, "most_electrons": 3000, "hybrid_electrons": 1200, "states": true, "thickness": 12, "hybrid": true}, "face": "(1 0 1)", "cut": "1 of 2"}, "method": {"name": "a slab, for the crystal as relaxed in r²SCAN+U (U = 1.4 eV on Ti)", "program": "dft"}, "notes": ["The remaining notes are on the crystal's structure and ground state.", "r²SCAN+U can choose the wrong magnetic order, or give one to a crystal that really has none.", "A U can give moments to a compound with one d electron that really has none, as it does the metal SrVO₃, and VO₂, whose ions really pair.", "With a U, an order of the d orbitals can distort a crystal far more than it really does."], "structure": {"origin_choice": 2, "cell": {"a": 6.038, "c": 8.625}, "sites": [["Mg", "4a", 0, 0.25, 0.125], ["Ti", "8d", 0, 0, 0.5], ["O", "16f", 0.0116, 0.0211, 0.7442]], "relaxed_in": "r²SCAN+U (U = 1.4 eV on Ti)", "starting_structure": "a calculated one from the Materials Project"}, "ground_state": {"method": "r²SCAN+U", "program": "dft", "energy_above_hull_meV_per_atom": 0, "magnetic_order": "antiferromagnetic"}, "notes_on_the_results": {"notes": ["The slab of (1 0 1) gave no values. A run needed more time or memory than it was given.", "The remaining notes are on the crystal's structure and ground state.", "The crystal's relaxation began in space group Fd-3m with 14 atoms in the primitive cell, and didn't keep that symmetry."]}, "run_times": {"this_calculation": ["The learned potential PET-OMat, first guess at the structure, which DFT may not use (28 atoms): 9 s on 4 vCPUs (Intel Xeon).", "The learned potential PET-OMat, screening and relaxations of candidate slabs, 4 runs: from 88 s (at most 96 atoms, 1 face) to 8.2 min (at most 200 atoms, 8 faces) on 16 vCPUs, summing to 15 min.", "r²SCAN+U single point, with its SCF unconverged, 3 runs (140 atoms, spin-polarised, cell with vacuum): from 53 min (15 k-points) to 3.0 h (16 k-points) on 32 vCPUs, summing to 5.3 h.", "r²SCAN+U single point, out of memory, 3 runs (140 atoms, spin-polarised, cell with vacuum): from 16 s (15 k-points) to 12 min (54 k-points) on 32 vCPUs, summing to 13 min.", "r²SCAN+U relaxation in a fixed cell, 4 runs (spin-polarised): from 8.9 min (28 atoms, 128 k-points, 6 steps) to 1.7 h (84 atoms, 9 k-points, cell with vacuum, 14 steps) on 16 vCPUs (AMD EPYC), summing to 2.3 h.", "r²SCAN+U relaxation in a fixed cell, 4 runs (spin-polarised, cell with vacuum): from 1.7 h (140 atoms, 9 k-points, 8 steps) to 5.0 h (84 atoms, 12 k-points, 15 steps) on 32 vCPUs (AMD EPYC), summing to 12 h.", "r²SCAN+U single point, 10 runs (spin-polarised): from 38 s (28 atoms, 100 k-points) to 54 min (84 atoms, 16 k-points, cell with vacuum) on 16 vCPUs, summing to 2.0 h.", "r²SCAN+U single point, 4 runs (spin-polarised, cell with vacuum): from 41 min (140 atoms, 16 k-points) to 1.9 h (140 atoms, 15 k-points) on 32 vCPUs, summing to 5.1 h.", "r²SCAN+U single point with band energies, 2 runs (140 atoms, spin-polarised, cell with vacuum): 69 min (16 k-points, bands at 20 k-points) and 2.0 h (15 k-points, bands at 17 k-points) on 32 vCPUs.", "r²SCAN+U single point with band energies (28 atoms, 32 k-points, bands at 1 k-point, spin-polarised): 59 s on 4 vCPUs (AMD EPYC).", "r²SCAN+U single point with band energies (28 atoms, 64 k-points, bands at 1 k-point, spin-polarised): 24 s on 16 vCPUs (AMD EPYC).", "HSE06 single point with band energies (28 atoms, 32 k-points, bands at 3 k-points, spin-polarised): 13 min on 16 vCPUs (AMD EPYC).", "HSE06 single point, with its SCF unconverged, 4 runs (84 atoms, spin-polarised, cell with vacuum): from 11 min (6 k-points) to 23 min (4 k-points) on 32 vCPUs (AMD EPYC), summing to 68 min.", "r²SCAN+U relaxation in a fixed cell, with its SCF unconverged, 2 runs (spin-polarised, cell with vacuum): 13 min (56 atoms, 16 k-points) and 26 min (84 atoms, 12 k-points) on 16 vCPUs (AMD EPYC).", "Together these used 943 vCPU-hours."]}}